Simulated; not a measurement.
{"formula": "LiV2O4", "space_group": "R-3m", "property": "plasma frequency and Fermi velocity", "method": {"name": "r²SCAN+U (U = 1 eV on V)", "program": "The DFT code and BoltzTraP2 26.3.1", "known_error": "In our tests on 28 metals, its plasma frequencies missed the measured ones by 13% in the median and were mostly too high, most of all in the magnets Fe and FeSn, at 1.7 and 2.6 times the measured."}, "notes": ["BoltzTraP2 interpolated the bands from 3281 irreducible k-points. The sums over the Fermi surface are at 300 K, without spin–orbit coupling. The plasma frequency is Drude's, unscreened. All electrons are taken to have one mean free path λ, which isn't calculated. Correlations that make electrons heavier are left out.", "These figures depend on the U, and this method can leave a real Mott insulator metallic.", "These are the figures of the magnetic order that is given, and can change much with that order.", "The remaining notes are on the crystal's structure and ground state.", "r²SCAN+U can choose the wrong magnetic order, or give one to a crystal that really has none.", "With a U, an order of the d orbitals can distort a crystal far more than it really does."], "caution": "Some of these results are doubtful; see the notes after them.", "values": {"plasma_frequency_eV": 0.55, "rms_fermi_velocity_1e5_m_per_s": 1.61, "resistivity_times_mean_free_path_1e-16_ohm_m2": 272, "lowest_plasma_frequency_eV": 0.53, "highest_plasma_frequency_eV": 0.6, "resistivity_times_mean_free_path_along_best_axis_1e-16_ohm_m2": 237, "resistivity_times_mean_free_path_along_worst_axis_1e-16_ohm_m2": 294, "spin_polarisation_of_current_percent": 100}, "structure": {"cell": {"a": 5.849, "c": 14.155}, "sites": [["Li", "6c", 0, 0, 0.3753], ["V", "3a", 0, 0, 0], ["V", "9d", 0.5, 0, 0.5], ["O", "6c", 0, 0, 0.2394], ["O", "18h", 0.1523, 0.8477, 0.0872]], "relaxed_in": "r²SCAN+U (U = 1 eV on V)", "starting_structure": "a measured one from the Crystallography Open Database"}, "ground_state": {"method": "r²SCAN+U", "program": "dft", "energy_above_hull_meV_per_atom": 25, "magnetic_order": "ferromagnetic"}, "notes_on_the_results": {"notes": ["The plasma frequency is 0.53 eV in the ab plane and 0.60 along c, with a root mean square of 0.55.", "The resistivity times λ is 294 × 10⁻¹⁶ Ω m² in the ab plane and 237 along c, with a harmonic mean of 272.", "The mean plasma frequency is 0.55 eV for the majority spin and 0.00 eV for the minority spin, which add in squares. In these sums the two spins have 0.05 and 0.00 states per eV and atom. With one relaxation time, the current's spin polarisation is 100%, in favour of the majority spin.", "In this method it has few carriers, whose number rests on a slight overlap of the bands, so these figures are only rough.", "The remaining notes are on the crystal's structure and ground state.", "The crystal's structure is within 0.1 Å of space group Fd-3m.", "The crystal's relaxation began in space group Fd-3m with 14 atoms in the primitive cell, and didn't keep that symmetry.", "The V ions lie on a symmetry axis and, by a rough count from the net moment, may have their d level partly filled, and no run started from a Jahn–Teller distortion that alternates from ion to ion. So r²SCAN+U could have missed a gap that needs such a distortion, or an order of the orbitals or charges.", "The crystal comes out as a metal with its U, which suits insulators: a U favours moments, and an order of charges or orbitals that would open a gap can be missed."]}, "run_times": {"this_property": ["r²SCAN+U single point with band energies, 13 runs (14 atoms, 9×9×9 k-mesh, spin-polarised): from 14 s (bands at 65 k-points) to 52 s (bands at 820 k-points) on 16 vCPUs (AMD EPYC), summing to 6.7 min.", "BoltzTraP2, band interpolation and Boltzmann transport, 4 runs (14 atoms, 4 bands): from 5 s (65 irreducible k-points) to 13 s (1,156 irreducible k-points) on 4 vCPUs (AMD EPYC), summing to 29 s.", "BoltzTraP2, band interpolation and Boltzmann transport (14 atoms, 4 bands, 3,281 irreducible k-points): 38 s on 32 vCPUs (AMD EPYC).", "Together these used 2.1 vCPU-hours."]}}